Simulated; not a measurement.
{"formula": "AuSn5Te4", "space_group": "I4/mmm", "property": "Mössbauer parameters", "of": {"nucleus": "119Sn"}, "method": {"name": "r²SCAN+rVV10", "program": "dft", "known_error": "In our tests its isomer shifts missed 27 measured ones by 0.12 mm/s on average, and its splittings were typically a quarter off, and too large for tin(II)."}, "notes": ["The parameters are for atoms at rest. Velocities are for the γ ray of 23.87 keV. The splitting has the sign of eQVzz, for the excited level's tabulated quadrupole moment Q of −132 mb (Stone, IAEA, INDC(NDS)-0833, 2021). A site's number counts its element's sites in the structure's order.", "The isomer shift is against CaSnO₃ or SnO₂, from the density at the nucleus by a straight line that is fitted to the measured shifts of 27 sites. How well it ranks similar crystals hasn't been tested.", "Spin–orbit coupling is left out, which can move the gradients at and beside Au, Sn and Te. In our tests it moved some heavy elements' by next to nothing, and Bi's in Bi₂Se₃ by over half."], "values": {"sites": {"Sn1": {"isomer_shift_mm_per_s": 3.03, "quadrupole_splitting_mm_per_s": -0.67, "Vzz_1e21_V_per_m2": 8.12, "asymmetry": 0, "Vzz_axis": "along c (towards a neighbouring Te)"}, "Sn2": {"isomer_shift_mm_per_s": 3.11, "quadrupole_splitting_mm_per_s": 0.98, "Vzz_1e21_V_per_m2": -11.8, "asymmetry": 0, "Vzz_axis": "along c (towards a neighbouring Au)"}, "Sn3": {"isomer_shift_mm_per_s": 3.31, "quadrupole_splitting_mm_per_s": 0.03}}, "mean_isomer_shift_mm_per_s": 3.18}, "structure": {"cell": {"a": 4.362, "c": 30.919}, "sites": [["Au", "2a", 0, 0, 0], ["Sn", "2b", 0, 0, 0.5], ["Sn", "4e", 0, 0, 0.0892], ["Sn", "4e", 0, 0, 0.2981], ["Te", "4e", 0, 0, 0.1975], ["Te", "4e", 0, 0, 0.3984]], "relaxed_in": "r²SCAN+rVV10", "starting_structure": "a calculated one from the Alexandria database"}, "ground_state": {"method": "r²SCAN+rVV10", "program": "dft", "energy_above_hull_meV_per_atom": 63, "magnetic_order": "none"}, "notes_on_the_results": {"notes": ["At Sn1, a coarser mesh of k-points changes the quadrupole splitting by 0.05 mm/s.", "At Sn3, a coarser mesh of k-points changes the quadrupole splitting by 0.01 mm/s.", "So its gradient, in 10²¹ V/m², isn't given as a value: Vzz = −0.40 along c (towards a neighbouring Te) and η = 0.", "By Löwdin's projections, Sn1's valence shell holds 1.86 s and 2.31 p electrons, of which the p orbital along the axis of Vzz holds 0.63 electrons, and the two across it 0.84 each on average; Sn2's valence shell holds 1.82 s and 2.14 p electrons, of which the p orbital along the axis of Vzz holds 0.83 electrons, and the two across it 0.66 each on average; Sn3's valence shell holds 1.82 s and 2.07 p electrons, of which the p orbital along the axis of Vzz holds 0.70 electrons, and the two across it 0.68 each on average. These counts move charge from anions to cations, so they compare only between sites with like neighbours, and to about 0.03 electron. In our tests such counts followed large changes of a gradient, but not always those of about 10%. In a few test crystals an s electron was worth about +3.6 mm/s of shift, and a p electron −0.4."]}, "run_times": {"this_property": ["r²SCAN+rVV10 single point with electric field gradients, 2 runs (10 atoms): 15 s (675 k-points) and 18 s (1,600 k-points) on 16 vCPUs (AMD EPYC).", "r²SCAN+rVV10 single point (10 atoms, 288 k-points): 35 s on 4 vCPUs (AMD EPYC).", "Together these used 11 vCPU-minutes."]}}